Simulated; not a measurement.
{"formula": "Zr2Ir2Zn", "space_group": "Immm", "property": "plasma frequency and Fermi velocity", "method": {"name": "r²SCAN", "program": "The DFT code and BoltzTraP2 26.3.1", "known_error": "In our tests on 28 metals, its plasma frequencies missed the measured ones by 13% in the median and were mostly too high, most of all in the magnets Fe and FeSn, at 1.7 and 2.6 times the measured."}, "notes": ["BoltzTraP2 interpolated the bands from 356 irreducible k-points. The sums over the Fermi surface are at 300 K, without spin–orbit coupling. The plasma frequency is Drude's, unscreened. All electrons are taken to have one mean free path λ, which isn't calculated. Correlations that make electrons heavier are left out."], "values": {"plasma_frequency_eV": 3.93, "rms_fermi_velocity_1e5_m_per_s": 3.5, "resistivity_times_mean_free_path_1e-16_ohm_m2": 12.7, "lowest_plasma_frequency_eV": 3.05, "highest_plasma_frequency_eV": 4.85, "resistivity_times_mean_free_path_along_best_axis_1e-16_ohm_m2": 8.96, "resistivity_times_mean_free_path_along_worst_axis_1e-16_ohm_m2": 18.2}, "structure": {"cell": {"a": 4.186, "b": 5.597, "c": 7.628}, "sites": [["Zr", "4i", 0, 0, 0.3015], ["Ir", "4g", 0, 0.2626, 0], ["Zn", "2b", 0, 0.5, 0.5]], "relaxed_in": "r²SCAN", "starting_structure": "a calculated one, made by putting other elements into a structure from the Materials Project or the Crystallography Open Database and relaxing it with the learned potential PET-OMat"}, "ground_state": {"method": "r²SCAN", "program": "dft", "energy_above_hull_meV_per_atom": 81, "magnetic_order": "none"}, "notes_on_the_results": {"notes": ["The plasma frequency is 4.85 eV along a, 3.66 along c and 3.05 along b, with a root mean square of 3.93. On their own k-mesh, these sums have 0.86 states per eV and atom at the Fermi level.", "The resistivity times λ is 8.96 × 10⁻¹⁶ Ω m² along a, 14.3 along c and 18.2 along b, with a harmonic mean of 12.7."]}, "run_times": {"this_property": ["r²SCAN single point with band energies, 3 runs (5 atoms, 576 k-points): from 12 s (bands at 152 k-points) to 20 s (bands at 320 k-points) on 4 vCPUs (AMD EPYC), summing to 52 s.", "BoltzTraP2, band interpolation and Boltzmann transport, 2 runs (5 atoms, 4 bands): 4 s (152 irreducible k-points) and 4 s (356 irreducible k-points) on 4 vCPUs (AMD EPYC).", "Together these used 4.0 vCPU-minutes."]}}